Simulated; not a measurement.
{"formula": "Fe4Ni4Rh5", "space_group": "I4/m", "property": "electric field gradients and quadrupole couplings", "method": {"name": "r²SCAN", "program": "our DFT code", "known_error": "In our tests on 74 crystals, none a known magnet or with a U, 83 quadrupole couplings lay typically 10% from the measured ones, but small ones can be far off, and in four salts with nearly degenerate d orbitals Fe's Mössbauer splittings were mostly 1.6 to 3 times too large."}, "notes": ["The gradients are for atoms at rest. Vzz is the tensor's principal value of largest size. A coupling is the size of eQVzz/h, for the isotope's tabulated quadrupole moment Q (Stone, IAEA, INDC(NDS)-0833, 2021). A site's number counts its element's sites in the structure's order.", "The gradient at Ni is less sure than the known error says. In our repeats of gradients over 0.3 × 10²¹ V/m² that passed our other checks, our DFT code's and VASP's sizes differed by over a quarter at 17 of 48 sites of Ni and 12 of 44 of Ir, against 4% of all others.", "The gradients are those of the magnetic state, whose order, uneven filling of the orbitals or slight distortion can give a site a gradient or an asymmetry that the structure's symmetry forbids. Where it makes a site's atoms differ, the largest is given. An NQR line leaves out the hyperfine field of that order, which would split it.", "The remaining notes are on the crystal's structure and ground state.", "r²SCAN puts the magnetic metals Cr, Fe and Co too low in energy beside many of their compounds, so one that has been made can seem unstable, most of all where that element is among its competing phases.", "r²SCAN can give a metal moments that are too large, or that the real one lacks, and can choose the wrong order."], "caution": "Some of these results are doubtful; see the notes after them.", "structure": {"cell": {"a": 9.405, "c": 3.684}, "sites": [["Fe", "8h", 0.146, 0.2334, 0], ["Ni", "8h", 0.075, 0.6067, 0], ["Rh", "2a", 0, 0, 0], ["Rh", "8h", 0.2979, 0.4563, 0]], "relaxed_in": "r²SCAN", "starting_structure": "a calculated one from the Alexandria database"}, "values": {"sites": {"Fe": {"Vzz_1e21_V_per_m2": -2.29, "asymmetry": 0.48}, "Ni": {"Vzz_1e21_V_per_m2": -1.45, "asymmetry": 0.7, "Vzz_axis": "at right angles to c (along its bonds to Fe and Rh)", "isotope": "61Ni", "quadrupole_coupling_size_MHz": 5.68, "highest_NQR_line_MHz": 3.07}, "Rh1": {"Vzz_1e21_V_per_m2": 0.83, "asymmetry": 0.0}, "Rh2": {"Vzz_1e21_V_per_m2": -1.69, "asymmetry": 0.62}}}, "ground_state": {"method": "r²SCAN", "program": "our DFT code", "energy_above_hull_meV_per_atom": 79, "magnetic_order": "ferromagnetic"}, "notes_on_the_results": {"notes": ["By Löwdin's projections, Ni's d orbitals hold 8.78 electrons, and dxy + dx²−y² − (dxz + dyz)/2 − dz² is −0.02, with z along the axis of Vzz. These counts move charge from anions to cations, so they compare only between sites with like neighbours, and to about 0.03 electron. A positive imbalance makes Vzz more positive, but uneven p orbitals, which aren't counted, often outweigh it.", "At Fe, Rh1 and Rh2, a coarser mesh of k-points may change the gradient by up to a quarter, or by 0.04 × 10²¹ V/m² where it is small.", "The remaining notes are on the crystal's structure and ground state.", "The ground state leaves out spin–orbit coupling, which is strong on Rh, and can change or remove the moments, and with them the order and any gap."]}, "run_times": {"this_property": ["Our DFT code, r²SCAN single point with electric field gradients, 2 runs (13 atoms, spin-polarised): 2.0 min (648 k-points) and 3.5 min (1,296 k-points) on 16 vCPUs (Intel Xeon).", "Our DFT code, r²SCAN single point (13 atoms, 648 k-points, spin-polarised): 40 s on 16 vCPUs (AMD EPYC).", "Together these used 98 vCPU-minutes."]}}